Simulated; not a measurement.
{"formula": "In2SiS3", "space_group": "P-1", "property": "refractive index and optical absorption", "method": {"name": "r²SCAN+rVV10 by independent particles, moved to HSE06's gap, without excitons, local fields, phonons or spin–orbit coupling", "program": "dft", "known_error": "In our tests on 54 crystals with direct gaps over 1.2 eV, it missed the refractive index measured below the gap by 3% on average, while Abbe numbers were about a quarter too high, and absorption near the edge was often only half the measured."}, "notes": ["The onsets share the error of HSE06's gap. In our tests on 150 semiconductors to which it gave 1 to 4 eV, HSE06 missed the measured gap by 0.3 eV on average, and was up to about 1 eV too narrow in ionic ones.", "Coordinates of k are in the reciprocal axes of the conventional cell."], "caution": "The crystal's structure or ground state is in some doubt; see the notes after the results.", "values": {"refractive_index_at_long_wavelengths": 2.94, "electronic_permittivity": 8.64, "refractive_index_at_589_nm": 3.4, "refractive_index_at_589_nm_by_polarisation": {"at 33° from a": 3.06, "at 39° from c": 3.25, "at 52° from c": 3.9}, "birefringence_at_long_wavelengths": 0.436, "birefringence_at_589_nm": 0.837, "abbe_number": null, "onset_of_direct_absorption_at_1_per_μm_eV": 1.55, "onset_above_band_gap_eV": 0.51, "onset_of_direct_absorption_at_10_per_μm_eV": 1.9, "direct_absorption_at_589_nm_per_μm": 15, "efficiency_of_an_ideal_solar_cell_0.5_μm_thick_by_direct_absorption_percent": 23.2}, "structure": {"cell": {"a": 6.379, "b": 6.73, "c": 8.462, "alpha": 107.47, "beta": 94.14, "gamma": 116.65}, "sites": [["In", "2i", 0.0952, 0.361, 0.1767], ["In", "2i", 0.3612, 0.2504, 0.5639], ["Si", "2i", 0.4534, 0.0316, 0.1673], ["S", "2i", 0.1092, 0.9488, 0.2095], ["S", "2i", 0.279, 0.8249, 0.6094], ["S", "2i", 0.4385, 0.728, 0.9718]], "relaxed_in": "r²SCAN+rVV10", "starting_structure": "a guess, made by putting other elements into another crystal's structure, and relaxing or resizing it with learned potentials"}, "ground_state": {"method": "r²SCAN+rVV10", "program": "dft", "energy_above_hull_meV_per_atom": 83, "magnetic_order": "none"}, "notes_on_the_results": {"notes": ["Every transition is moved up by 0.24 eV, which makes the least direct gap 1.11 eV, as in HSE06. The band gap in HSE06 is 1.04 eV, and without phonons nothing is absorbed between the two.", "The transition across r²SCAN+rVV10's least direct gap, at a point near k = (0.36, −0.53, 0.18), is weak: its Kane energy 2|p|²/m is 0.32 eV, as a mean over polarisations. The first transition at that point whose mean Kane energy is 1 eV or more lies 0.71 eV higher.", "Direct absorption that is under 1 per μm, but can still matter in a thick piece, begins at the least direct gap of 1.11 eV.", "Some polarisation reaches 1 per μm at 1.14 eV, and at 1.69 eV all of them do, a spread of 0.55 eV. The first polarisation lies at 20° from b and the last at 37° from c, 77° apart. In between, the strongest absorption falls back to 1.5 per μm, at 1.51 eV.", "Up to 8 eV, the mean ε₂, smoothed, has peaks of 6.9 at 2.6 eV and 9.6 at 4.2 eV.", "Light of 589 nm lies above the direct gap, so the index there is the real part of a complex one, which we haven't tested and which can change fast with the wavelength. The mean index doesn't rise from 656 nm to 486, where it is 3.71 and 3.44, so it has no Abbe number.", "Sunlight (AM1.5G) offers 46.1 mA/cm² above the band gap of 1.04 eV, of which a film 500 nm thick on a mirror, with no reflection at its front, absorbs 34.0 by direct transitions. With only the radiative loss of a perfect absorber with that gap, a film's efficiency would be 23.2%.", "The remaining notes are on the crystal's structure and ground state.", "The crystal's strongest bonds, judged by their lengths, formed layers before its relaxation, and now form a three-dimensional network.", "At its size, the gap in r²SCAN+rVV10 is typically 20 to 40% too narrow, by our tests, and can be under half the real one."]}, "run_times": {"this_property": ["HSE06 single point with band energies (12 atoms, 60 k-points, bands at 6 k-points): 18 s on 32 vCPUs (AMD EPYC).", "r²SCAN+rVV10 single point with independent-particle optics, 2 runs (12 atoms, 120 k-points): 14 s (1 k-point for the optics, 19 empty bands) and 3.6 min (55 empty bands) on 16 vCPUs (AMD EPYC).", "Together these used 71 vCPU-minutes."]}}